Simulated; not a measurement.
{"step": "NH3* + O* → NH2* + OH*", "face": "Al₃Ta(110)", "about": "Part of a network of reactions for the thermal atomic layer deposition of Al3Ta on itself. The slab was cut from the crystal at rev-vdW-DF2's lattice (a = 3.846, c = 8.550 Å), and is 8.1 Å thick, with its lowest 57% of atoms held and Al outermost. In rev-vdW-DF2 it had the lowest surface energy of 23 endings of 9 low-index faces that aren't polar, each in its smallest cell, at chemical potentials midway between those of the film's equilibria with its two neighbouring solids. In rev-vdW-DF2's tests of this slab with Cl, CO and an adatom, a finer k-mesh than the energies' moved an energy of adsorption by up to 0.01 eV (0.7%), a wider cell (where the site was the same) by 0.01 eV (0.6%), and more held layers by 0.04 eV (2.3%), where the percentages are of those energies' mean size.", "method": "Plane-wave PAW DFT in our DFT code. rev-vdW-DF2 made the structures and vibrations, from starts that learned potentials proposed, and r²SCAN+rVV10, optB88-vdW and RPBE are single points on those structures. optB88-vdW is close kin to rev-vdW-DF2, so their agreement shows little, and RPBE has no dispersion, so it binds large fragments too weakly. A star marks what is adsorbed. Each fragment is alone in its cell on a clean face, where a film that grows is crowded and rough. Energies are electronic, with no zero-point energy unless they say so. The slab is Al66Ta18, with its lowest 48 atoms held, in a cell of 1.40 nm² by 25 Å, with a dipole correction. Its k-mesh is 2×2 shifted for structures and 3×3 for energies, which are extrapolated from a Gaussian smearing of 0.2 eV. Each energy had a search for lower electronic states. rev-vdW-DF2's also tested for a magnet, and the other methods have spin only where it found one. Wavenumbers are with the slab held still, so by the reduced mass the stretch of a bond to one of its atoms is too low, by up to about half where that atom is much the lighter. Reactants and products are each at their lowest found, and apart, from runs that aren't among those timed here. Atoms count as bonded within 1.22 times the sum of their covalent radii plus 0.1 Å, and hollows of different stacking aren't told apart.", "search": "The learned potential PET-MAD began 18 scans and 40 guesses with the bonds half made, and refined the lowest, which it also tried at 24 other places. Another learned potential climbed from 32 copies of the lowest tops. DFT tried 2 of the lowest paths, and a lower one may exist. Moves between sites and conformers are taken to be faster than the step. One calculator jumped between all these structures, which is the likely cause of any warning on its trajectory's energy.", "known_errors": ["Against 15 barriers of small molecules on Ru, Rh, Ir and NiAl, derived from measurements (three are those of functionals that match molecular beams, one of them RPBE), the mean absolute error was 0.41 eV (46% of the mean size) in rev-vdW-DF2, 0.50 (55%) in r²SCAN+rVV10, 0.35 (39%) in optB88-vdW and 0.16 (18%) in RPBE. On average rev-vdW-DF2 put the 7 from the gas 0.56 eV (77%) too low, the 5 splittings on the surface 0.29 eV (31%) too low and the 3 recombinations 0.28 eV (22%) too high. In rev-vdW-DF2, 29 differences between them of over 0.2 eV (0.87 on average) were 58% off, and 86% had the right sign. So rev-vdW-DF2 missed our pass mark (0.2 eV and 25%, with differences under 50% off and 85% right in sign). RPBE met it. Trends between faces are barely tested. No measured case had a halogen, a precursor or a large ligand, or was on Mo or a silicide.", "A random 162 steps were searched again on PET-MAD alone, about three times as hard and from another seed. In rev-vdW-DF2 its top was over 0.1 eV lower (about 14% of a typical barrier) in 24, and that much higher in 11. Only 10 of the lower ones were converged saddles that lead to the products, and those were at most 0.5 eV lower.", "As a test of the program alone, VASP made r²SCAN+rVV10 single points on the same structures for 1099 steps of smaller fragments without spin. Its barriers differed from our DFT code's by a mean 0.004 eV (0.6% of their mean size), and by at most 0.03."], "outcome": "The top is a saddle that was converged on DFT's forces, with a negative curvature along its mode. DFT relaxations from its two sides gave the structures before and after it. Those could stop at 0.05 eV/Å, so either may be a shelf and no true minimum.", "top_above_the_reactants_eV": {"rev-vdW-DF2": 0.46, "r²SCAN+rVV10": 0.6, "optB88-vdW": 0.49, "RPBE": 0.46, "range": "0.14 eV, 28% of their mean size (0.14 eV without RPBE)"}, "reaction_energy_eV": {"rev-vdW-DF2": -0.24, "r²SCAN+rVV10": -0.25, "optB88-vdW": -0.21, "RPBE": -0.31, "range": "0.10 eV, 40% of their mean size (0.04 eV without RPBE)", "signs": "agree"}, "rates": {"about": "By transition-state theory, at kT/h over the highest in free energy of the top and the two sides, with no tunnelling, diffusion or count of equivalent paths. Where two fragments meet, a constant is per site, and is to be multiplied by both coverages. The adsorbate's atoms vibrate harmonically on a rigid slab, with imaginary modes and those under 50 cm⁻¹ raised to that, which understates the entropy of what is loosely bound.", "°C": [200, 300, 400], "forward": {"rev-vdW-DF2_zero_point_change_to_the_top_eV": -0.14, "rev-vdW-DF2_prefactor_over_the_top_at_300_°C_per_s": "3.0e+11", "log10_rate_constant_per_s": {"rev-vdW-DF2": [8.0, 8.6, 9.0], "r²SCAN+rVV10": [6.5, 7.4, 8.0], "optB88-vdW": [7.7, 8.4, 8.8], "RPBE": [8.0, 8.6, 9.0], "range": [1.5, 1.2, 1.0], "range_without_RPBE": [1.5, 1.2, 1.0]}}, "backward": {"rev-vdW-DF2_zero_point_change_to_the_top_eV": -0.11, "rev-vdW-DF2_prefactor_over_the_top_at_300_°C_per_s": "4.4e+12", "log10_rate_constant_per_s": {"rev-vdW-DF2": [6.3, 7.4, 8.2], "r²SCAN+rVV10": [4.7, 6.1, 7.1], "optB88-vdW": [6.3, 7.4, 8.2], "RPBE": [5.6, 6.8, 7.7], "range": [1.6, 1.3, 1.1], "range_without_RPBE": [1.6, 1.3, 1.1]}}}, "in_rev-vdW-DF2": {"apart": {"NH3*": "N to 1 Al", "O*": "O to 2 Al and 1 Ta", "NH2*": "N to 2 Al", "OH*": "O to 2 Al"}, "along_the_path": {"before": {"eV_against_the_top_on_the_structures_mesh": -0.38, "parting_N1–H4_Å": 1.05, "forming_H4–O5_Å": 2.04, "bonded": "N to 1 Al; O to 2 Al"}, "top": {"eV_against_the_top_on_the_structures_mesh": 0.0, "parting_N1–H4_Å": 1.43, "forming_H4–O5_Å": 1.17, "bonded": "N to 1 Al; O to 2 Al"}, "after": {"eV_against_the_top_on_the_structures_mesh": -0.12, "parting_N1–H4_Å": 2.68, "forming_H4–O5_Å": 0.98, "bonded": "N to 1 Al; O to 2 Al"}}, "at_the_top": {"bonds_to_the_slab_Å": {"N1–Al(s)": [1.97], "O5–Al(s)": [1.84, 1.86]}, "own_bonds_Å": {"N1–H2": 1.03, "N1–H3": 1.03, "H4–O5": 1.17}, "bader_charge_e": -1.76, "bader_charges_e": {"N1": -1.38, "H2": 0.34, "H3": 0.34, "H4": 0.55, "O5": -1.61}, "work_function_eV": {"clean": 4.01, "with_it": 3.91}, "largest_move_of_a_slab_atom_Å": 0.38, "wavenumbers_cm-1": "807i 148 196 335 407 464 487 658 739 766 1328 1469 1513 3327 3409", "structure_Å": "N1 0.00 0.00 1.92; H2 0.63 0.46 2.59; H3 -0.85 -0.24 2.46; H4 0.52 -1.29 1.59; O5 0.78 -2.39 1.26; Al(s) -0.46 0.99 0.29; Al(s) -0.52 -3.01 0.10; Al(s) 2.18 -2.95 0.16"}}, "run_times": ["a search for a fragment's poses with the learned potential PET-MAD (88 atoms): 133 s on 16 vCPUs (Intel Xeon).", "a search for a step's saddles with the learned potential PET-MAD (89 atoms): 908 s on 16 vCPUs (AMD EPYC).", "rev-vdW-DF2 search for a saddle and its ends in our DFT code, with the learned potential PET-MAD choosing the steps (89 atoms): 518 s on 16 vCPUs (AMD EPYC).", "rev-vdW-DF2 relaxation of a slab in our DFT code (84 atoms): 35 s on 16 vCPUs (AMD EPYC).", "rev-vdW-DF2 single point on a slab in our DFT code, with a search for lower electronic states, 3 runs (84 to 89 atoms): 18 to 240 s each on 16 vCPUs (AMD EPYC).", "r²SCAN+rVV10 single point on a slab in our DFT code, with a search for lower electronic states, 2 runs (84 to 89 atoms): 126 to 211 s each on 16 vCPUs (AMD EPYC).", "optB88-vdW single point on a slab in our DFT code, with a search for lower electronic states, 2 runs (84 to 89 atoms): 29 to 102 s each on 16 vCPUs (AMD EPYC, Intel Xeon).", "RPBE single point on a slab in our DFT code, with a search for lower electronic states, 2 runs (84 to 89 atoms): 28 to 40 s each on 16 vCPUs (AMD EPYC).", "searches for saddles and their ends with a learned potential, and not DFT (89 atoms): 9 s on one shared H100.", "rev-vdW-DF2 force constants of an adsorbate by finite differences in our DFT code (89 atoms): 1,102 s on 16 vCPUs (Intel Xeon)."]}